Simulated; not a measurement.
{"formula": "Tl2CrCl3F", "space_group": "Cmmm", "property": "band gap", "method": {"name": "HSE06, without phonons or spin–orbit coupling, but for the values that name the coupling", "program": "dft", "known_error": "In our tests on 44 magnetic insulators of 3d metals, HSE06 missed the measured gap, mostly an edge of absorption, by 0.7 eV on average, and was usually too wide."}, "notes": ["Those differ slightly, which adds to the error of any difference between the runs, and can by itself fail a check.", "Whether the gap is direct is judged in the zone of the magnetic cell, which is twice as large as the crystal's primitive cell and folds its bands.", "That is with the moments along c, and is only an estimate, since a magnet's band edges may be other states in the two methods.", "The remaining notes are on the crystal's structure and ground state.", "r²SCAN+U+rVV10 can choose the wrong magnetic order, or give one to a crystal that really has none.", "With a U, an order of the d orbitals can distort a crystal far more than it really does."], "caution": "The crystal's structure or ground state is in some doubt; see the notes after the results.", "structure": {"cell": {"a": 5.339, "b": 15.396, "c": 3.92}, "sites": [["Tl", "4i", 0, 0.1586, 0], ["Cr", "2c", 0.5, 0, 0.5], ["Cl", "2d", 0, 0, 0.5], ["Cl", "4j", 0, 0.339, 0.5], ["F", "2b", 0.5, 0, 0]], "relaxed_in": "r²SCAN+U+rVV10 (U = 1 eV on Cr)", "starting_structure": "a calculated one from the Alexandria database"}, "values": {"band_gap_eV": 2.24, "gap_type": "indirect", "least_direct_gap_eV": 2.38, "band_gap_with_spin_orbit_eV": 1.97, "sizes_of_the_largest_moments_within_atomic_spheres_μB": {"Cr": 3.06}}, "ground_state": {"method": "r²SCAN+U+rVV10", "program": "dft", "energy_above_hull_meV_per_atom": 0, "band_gap_eV": 1.29, "band_gap_with_spin_orbit_eV": 1.02, "magnetic_order": "antiferromagnetic"}, "notes_on_the_results": {"notes": ["The gap with spin–orbit coupling is HSE06's, less the 0.27 eV that the coupling takes from the gap in r²SCAN+U+rVV10 on this structure.", "The remaining notes are on the crystal's structure and ground state.", "The crystal's relaxation began in space group Immm with 7 atoms in the primitive cell, and didn't keep that symmetry.", "The lowest calculated mixture of competing phases rests on the fitted energy of Cr, with which that metal's compounds are usually off by 0.1 eV for each of its atoms, and seldom by over 0.3. Alloys and other metal-rich compounds of Cr are left out in r²SCAN+U+rVV10, and one of them might lower the mixture."]}, "run_times": {"this_property": ["HSE06 single point with band energies (14 atoms, 30 k-points, bands at 5 k-points, spin-polarised): 54 s on 16 vCPUs (Intel Xeon).", "PBEsol+U single point (14 atoms, 9 k-points, spin-polarised): 6 s on 4 vCPUs (Intel Xeon).", "PBEsol+U single point (14 atoms, 9 k-points, spin-polarised): 4 s on 16 vCPUs (Intel Xeon).", "PBEsol+U search for the lowest filling of the orbitals (14 atoms, 9 k-points, spin-polarised, light settings): 10 s on 4 vCPUs (Intel Xeon).", "HSE06 single point with band energies (14 atoms, 30 k-points, bands at 5 k-points, spin-polarised): 6.2 min on 16 vCPUs (Intel Xeon).", "Together these used 1.9 vCPU-hours."]}}